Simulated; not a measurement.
{"formula": "Sc4Se5S", "space_group": "C2/m", "property": "optical response and colour of a metal", "method": {"name": "r²SCAN", "program": "dft", "known_error": "In our tests on 21 metals, its reflectance near 633 nm missed the measured one by 4 percentage points in the median, but by 19 to 28 in copper, TiN and AuAl₂, and in an earlier test by 38 in VN."}, "notes": ["The spectrum is that of independent particles, without local fields or spin–orbit coupling. The free electrons' damping isn't calculated, but taken as 0.1 eV. The transitions between bands are smeared by 0.1 eV, and their lifetimes, which would smooth peaks and dips, are left out.", "A reflectance is a flat surface's at normal incidence, and the colour is that of its mirror reflection in daylight. They and ε are means over polarisations. The film is free-standing and has that mean ε, and the sunlight is AM1.5G. The sphere is far smaller than the wavelength, and a value for a range is a mean over photon energy."], "caution": "The crystal's structure or ground state is in some doubt; see the notes after the results.", "values": {"unscreened_plasma_energy_of_free_electrons_eV": null, "polarisation_of_plasmon_and_onset": "none, as they are those of the mean ε", "lowest_plasmon_eV": null, "interband_onset_eV": 1.94, "reflectance_percent": {"450 nm": 41, "550 nm": 39, "633 nm": 34, "650 nm": 33}, "permittivity_at_633_nm": {"ε1": 15, "ε2": 1.1}, "interband_ε2": {"0.5 eV": 0.08, "0.75 eV": 0.11, "1 eV": 0.06, "1.25 eV": 0.05, "1.5 eV": 0.12, "2 eV": 1.7, "3 eV": 11, "5 eV": 7.6}, "colour_CIELAB": {"L*": 68, "a*": -2, "b*": -3, "C*": 4}, "sunlight_absorbed_by_an_opaque_piece_percent": 68, "daylight_through_a_10_nm_film_percent": 42, "width_of_hyperbolic_range_eV": 0.0, "absorption_of_a_small_sphere_in_water_um2_per_um3": {"400 to 700 nm": 7.6, "700 to 1350 nm": 0.11}, "mean_interband_ε2_from_800_to_2500_nm": 0.08}, "structure": {"cell": {"a": 16.613, "b": 3.817, "c": 7.738, "beta": 104.06}, "sites": [["Sc", "4i", 0.1722, 0, 0.601], ["Sc", "4i", 0.4968, 0, 0.2436], ["Se", "2a", 0, 0, 0], ["Se", "4i", 0.3368, 0, 0.6539], ["Se", "4i", 0.3376, 0, 0.171], ["S", "2c", 0, 0, 0.5]], "relaxed_in": "r²SCAN", "starting_structure": "a calculated one from the Alexandria database"}, "ground_state": {"method": "r²SCAN", "program": "dft", "energy_above_hull_meV_per_atom": 91, "magnetic_order": "none"}, "notes_on_the_results": {"notes": ["In this method it is a semimetal, whose few free carriers depend on how the Fermi level is smeared. Their plasma energy comes out about 0.4 eV (0.4 along b, 0.4 along c and 0.3 perpendicular to the bc plane), which is too rough to count as a value, and the plasmon gets none either.", "Up to 8 eV, the mean ε₂ of the transitions between bands has local peaks of 13 at 2.8 eV and 8.2 at 4.8 eV. It first reaches 1 at 1.94 eV.", "At 633 nm, depending on the polarisation, the reflectance runs from 32 to 38%, a contrast of 6 points.", "The absorption of a small sphere of it in water has no strong, clear peak between 0.5 and 5 eV, but rises to 48 μm² per μm³ by 5 eV. The sphere's plasmon needs ε₁ near −3.5 and a small ε₂.", "From 5.72 eV to 6.42 eV, ε₁ is negative for one polarisation and positive for another. But to count as hyperbolic it has to be larger in size than ε₂ in both, and no such range is 0.05 eV wide. Within that stretch it comes nearest at 6.24 eV, where ε is −0.34 + 5.0i along b and 1.3 + 5.4i at 25° from c.", "The remaining notes are on the crystal's structure and ground state.", "The ground state's bands, in r²SCAN, touch or overlap only slightly, and that functional can close a real gap."]}, "run_times": {"this_property": ["r²SCAN single point with independent-particle optics (10 atoms, 288 k-points, 87 empty bands): 23 min on 16 vCPUs (AMD EPYC)."]}}